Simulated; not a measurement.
{"formula": "Fe6GaAl5", "space_group": "Cmmm", "property": "altermagnetism and spin splitting", "method": {"name": "r²SCAN", "program": "dft", "known_error": "Its classing of a given order agreed with a second analysis for all 137 antiferromagnets in our tests, so it is as sure as the calculated order and structure."}, "notes": ["These values belong to the calculated collinear order, which may well not be the real one, and another order would have others.", "The remaining notes are on the crystal's structure and ground state.", "r²SCAN can give a metal moments that are too large, or that the real one lacks, and can choose the wrong order."], "caution": "The crystal's structure or ground state is in some doubt; see the notes after the results.", "values": {"is_altermagnet": false, "largest_spin_moment_within_a_sphere_μB": 2.49}, "structure": {"cell": {"a": 3.703, "b": 11.1, "c": 7.463}, "sites": [["Fe", "4k", 0, 0, 0.2507], ["Fe", "8n", 0, 0.3328, 0.2502], ["Ga", "2b", 0.5, 0, 0], ["Al", "2c", 0.5, 0, 0.5], ["Al", "4i", 0, 0.1657, 0], ["Al", "4j", 0, 0.1664, 0.5]], "relaxed_in": "r²SCAN", "starting_structure": "a calculated one from the Alexandria database"}, "ground_state": {"method": "r²SCAN", "program": "dft", "energy_above_hull_meV_per_atom": 0, "magnetic_order": "antiferromagnetic"}, "notes_on_the_results": {"notes": ["In the calculated order, spins are parallel out to 3.71 Å, and opposed in all of the Fe1–Fe1 pairs at 3.72 Å and in all of the Fe2–Fe2 pairs at 3.73 Å. An element's sites are numbered as they come in the structure. The real crystal's pattern can be another.", "It isn't an altermagnet, since an inversion takes one spin's atoms to the other's, which makes the two spins' bands the same at every k-point. None of the orders that were searched is one.", "The remaining notes are on the crystal's structure and ground state.", "The crystal's relaxation moved far from the starting structure."]}}